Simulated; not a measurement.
{"formula": "C17H16N2O4", "space_group": "P-1", "property": "relaxed structure and formation energy", "method": {"name": "r²SCAN+rVV10", "program": "dft", "known_error": "On molecular and organic crystals with hydrogen in our tests, none with a Hubbard U, it put 14 formation energies 0.1 eV per atom below their measured enthalpies, and made volumes 5% too small, on average. Its competing phases and elements may have used any of our builds. Put on one zero, their energies agreed within 0.13 meV per atom in nine of ten, but about one magnetic run in fifty ended in another state."}, "notes": ["The hull is built from a list of measured and predicted phases of these elements, in the same method. Most of those were relaxed by a learned potential and then loosely by DFT, which in a few left the potential's cell as it was.", "The formation energy leaves out zero-point energy, which matters with so much hydrogen, and in our tests those of compounds rich in N–H bonds lay 0.06 to 0.19 eV per atom below their measured enthalpies.", "The cohesive energy is relative to free atoms, and not to free molecules.", "An organic compound can lie far above the hull and still keep, since its bonds change only over high barriers.", "The groups are judged by their atoms' distances, and leave out bonds to metals.", "A label such as C1 counts that element's sites, in the structure's order.", "The formation energy is relative to graphite, H₂ molecules, O₂ molecules and N₂ molecules.", "Our list of phases has no other structure of this formula, so none was compared.", "In a crystal of molecules, the gap in r²SCAN+rVV10 was typically 35 to 45% narrower than by G₀W₀ in our tests."], "values": {"formation_energy_eV_per_atom": -0.201, "energy_above_hull_meV_per_atom": 221, "cohesive_energy_eV_per_atom": 5.06, "band_gap_eV": 3.31, "gap_is_direct": false, "least_direct_gap_eV": 3.37, "density_g_per_cm3": 1.44, "volume_Å3_per_atom": 9.2, "magnetic_order": "none", "covalent_groups_of_non_metals_per_formula_unit": {"C17H16N2O4": 1}, "dimensions_of_bonding": 0, "is_polar": false, "nearest_neighbours_Å": {"H–N": 1.03, "C–H": 1.08, "C–O": 1.22, "C–C": 1.35, "C–N": 1.37}, "neighbours": {"C1 and C5": "2 H at 1.09 to 1.10 Å (108° apart), 1 O at 1.42 to 1.43 Å and 1 C at 1.47 to 1.51 Å (O–C–C 109 to 113°)", "C2 and C12": "3 C at 1.35 to 1.51 Å", "C3, C4, C6, C8, C9 and C14": "1 H at 1.08 to 1.09 Å and 2 C at 1.36 to 1.43 Å (C–C–C 106 to 121°)", "C7": "3 H at 1.09 Å and 1 C at 1.49 Å", "C10": "1 O at 1.23 Å and 2 N at 1.37 and 1.39 Å", "C11": "1 O at 1.36 Å and 2 C at 1.37 and 1.47 Å", "C13": "1 H at 1.08 Å, 1 C at 1.35 Å and 1 N at 1.38 Å (C–C–N 124°)", "C15": "2 C at 1.37 and 1.43 Å and 1 N at 1.42 Å", "C16": "1 O at 1.22 Å, 1 N at 1.40 Å and 1 C at 1.44 Å", "C17": "1 H at 1.08 Å, 1 C at 1.36 Å and 1 O at 1.36 Å (C–C–O 110°)", "H1, H2, H3, H4, H5, H6, H8, H9, H10, H11, H12, H13, H14, H15 and H16": "1 C at 1.08 to 1.10 Å", "H7": "1 N at 1.03 Å, facing 1 O at 1.84 Å (N–H···O 168°)", "O1 and O4": "1 C at 1.22 to 1.23 Å", "O2 and O3": "2 C at 1.36 to 1.43 Å (108 to 111° apart)", "N1": "1 H at 1.03 Å and 2 C at 1.37 and 1.40 Å (C–N–C 128°)", "N2": "3 C (1 at 1.38, 1 at 1.39 and 1 at 1.42 Å)"}, "lowest_mixture_of_other_formulas": [{"formula": "C", "share_of_atoms": 0.423}, {"formula": "NH3·H2O", "space_group": "Pbca", "share_of_atoms": 0.359, "formation_energy_eV_per_atom": -0.675}, {"formula": "H2O", "space_group": "R-3", "share_of_atoms": 0.154, "formation_energy_eV_per_atom": -1.067, "structure_is_from": "the Materials Project"}, {"formula": "CH4", "space_group": "I-43m", "share_of_atoms": 0.064, "formation_energy_eV_per_atom": -0.258, "structure_is_from": "the Materials Project"}], "energy_above_that_mixture_meV_per_atom": 221}, "structure": {"cell": {"a": 6.761, "b": 8.201, "c": 13.348, "alpha": 95.03, "beta": 92.18, "gamma": 102.75}, "sites": [["C", "2i", -0.0119, 0.2422, 0.4578], ["C", "2i", 0.0359, 0.6334, 0.6159], ["C", "2i", 0.079, 0.3984, 0.7503], ["C", "2i", 0.1114, 0.5703, 0.2715], ["C", "2i", 0.1191, 0.0524, 0.3522], ["C", "2i", 0.1326, 0.4539, 0.3386], ["C", "2i", 0.1923, 0.6391, 0.9787], ["C", "2i", 0.2265, 0.6019, 0.6383], ["C", "2i", 0.2478, 0.4848, 0.7051], ["C", "2i", 0.2412, 0.0546, 0.1037], ["C", "2i", 0.3042, -0.0078, 0.3309], ["C", "2i", 0.386, 0.7445, 0.9498], ["C", "2i", 0.4008, 0.8259, 0.8661], ["C", "2i", 0.4135, 0.084, 0.7215], ["C", "2i", 0.4288, -0.0022, 0.2525], ["C", "2i", 0.431, 0.245, 0.9881], ["C", "2i", 0.4529, 0.1344, 0.6289], ["H", "2i", -0.0058, -0.0533, 0.3651], ["H", "2i", 0.0156, 0.305, 0.5344], ["H", "2i", 0.0654, 0.6497, 0.9287], ["H", "2i", 0.0969, 0.3097, 0.8035], ["H", "2i", 0.0731, 0.1103, 0.2871], ["H", "2i", 0.1511, 0.8564, 0.544], ["H", "2i", 0.1287, 0.1181, 0.9728], ["H", "2i", 0.2024, 0.5077, 0.9735], ["H", "2i", 0.1621, 0.6753, 0.0563], ["H", "2i", 0.2436, 0.6363, 0.2361], ["H", "2i", 0.2805, 0.4289, 0.3561], ["H", "2i", 0.2706, 0.8191, 0.8149], ["H", "2i", 0.2924, 0.1058, 0.7674], ["H", "2i", 0.3588, 0.671, 0.604], ["H", "2i", 0.3962, 0.462, 0.7241], ["H", "2i", 0.3759, 0.1958, 0.5766], ["O", "2i", 0.0808, 0.9617, 0.1232], ["O", "2i", 0.158, 0.1696, 0.4401], ["O", "2i", 0.3763, 0.9097, 0.4031], ["O", "2i", 0.4204, 0.3159, 0.9117], ["N", "2i", 0.2569, 0.1423, 0.0208], ["N", "2i", 0.4195, 0.0787, 0.1635]], "relaxed_in": "r²SCAN+rVV10", "before_relaxation": {"source": "a measured one from the Crystallography Open Database", "space_group": "P-1", "cell": {"a": 6.606, "b": 8.907, "c": 13.587, "alpha": 92.38, "beta": 91.62, "gamma": 100.58}, "sites": [["C", "2i", 0.0045, 0.2646, 0.4543], ["C", "2i", 0.0256, 0.6185, 0.6176], ["C", "2i", 0.0737, 0.3945, 0.7471], ["C", "2i", 0.1181, 0.5839, 0.2768], ["C", "2i", 0.1283, 0.0849, 0.3507], ["C", "2i", 0.1422, 0.4719, 0.3421], ["C", "2i", 0.2018, 0.6412, 0.9761], ["C", "2i", 0.2175, 0.5923, 0.6434], ["C", "2i", 0.2422, 0.48, 0.7096], ["C", "2i", 0.244, 0.0503, 0.1027], ["C", "2i", 0.3078, 0.0129, 0.3314], ["C", "2i", 0.3906, 0.7484, 0.9464], ["C", "2i", 0.4044, 0.8232, 0.8641], ["C", "2i", 0.42, 0.0816, 0.7188], ["C", "2i", 0.4279, 0.0065, 0.2552], ["C", "2i", 0.4317, 0.2323, 0.9864], ["C", "2i", 0.4591, 0.1201, 0.6273], ["H", "2i", 0.0101, 0.0069, 0.3636], ["H", "2i", 0.0284, 0.3138, 0.5197], ["H", "2i", 0.0885, 0.6947, 0.9797], ["H", "2i", 0.0906, 0.319, 0.7903], ["H", "2i", 0.0946, 0.1379, 0.2932], ["H", "2i", 0.121, 0.8115, 0.5449], ["H", "2i", 0.1537, 0.113, 0.9785], ["H", "2i", 0.1687, 0.5573, 0.9281], ["H", "2i", 0.2275, 0.6029, 0.0394], ["H", "2i", 0.2323, 0.6429, 0.2499], ["H", "2i", 0.2743, 0.4574, 0.3593], ["H", "2i", 0.2879, 0.8104, 0.8223], ["H", "2i", 0.3162, 0.1064, 0.7577], ["H", "2i", 0.333, 0.6499, 0.6167], ["H", "2i", 0.3733, 0.4644, 0.7275], ["H", "2i", 0.3806, 0.1751, 0.59], ["O", "2i", 0.0866, 0.9629, 0.1228], ["O", "2i", 0.1723, 0.1893, 0.4326], ["O", "2i", 0.3713, 0.9308, 0.4053], ["O", "2i", 0.4201, 0.2943, 0.9099], ["N", "2i", 0.2609, 0.1289, 0.0176], ["N", "2i", 0.4199, 0.0807, 0.1642]]}}, "measured": ["Measured at an unlisted temperature: a = 6.606 Å, b = 8.907 Å, c = 13.587 Å, α = 92.38°, β = 91.62° and γ = 100.58° (Bhaumik and Pathak, The Journal of organic chemistry, 2015; COD 4031726). The relaxed volume is 8.5% smaller. In the measured cell, the relaxed fractional coordinates put every atom but H within 0.29 Å of its measured place, and every H within 0.87 Å. A measured place of H is often rough, above all where it was found with X-rays, which hardly see H and put it too near the atom that it is bonded to."], "notes_on_the_results": {"notes": ["DFT reaches this structure both by itself and after a learned potential has taken the relaxation's first steps. No distortion of lower symmetry was looked for, except any that an order of spins or orbitals brings, so the crystal may be unstable against one.", "Its volume ends 9% smaller and its cell's b ends 8% shorter than in the measured structure from which it began. The calculation leaves out thermal and zero-point expansion.", "The strongest bonds, judged by their lengths, form separate C₁₇H₁₆O₄N₂ groups, and the shortest contact between those is H–O at 1.84 Å. Between atoms other than H it is O–N at 2.86 Å.", "No moments survive from a start with parallel spins.", "The band gap is indirect, from the zone-boundary point k = (0, 0.5, −0.5) to the zone-boundary point k = (0.5, −0.5, 0.5). The least direct gap lies at the zone-boundary point k = (0.5, −0.5, 0.5). Here k is in the reciprocal axes of the conventional cell."]}, "run_times": {"relaxation_and_ground_state": ["The learned potential PET-MAD, first guess at the structure, which DFT may not use (78 atoms): 79 s on 4 vCPUs (AMD EPYC).", "r²SCAN+rVV10 single point, 2 runs (78 atoms, 18 k-points, spin-polarised): 17 to 21 s each on 16 vCPUs (AMD EPYC).", "r²SCAN+rVV10 relaxation, 5 runs (78 atoms): from 23 s (12 k-points, 6 steps) to 49 s (18 k-points, 15 steps) on 16 vCPUs, summing to 2.7 min.", "r²SCAN+rVV10 single point with band energies, 2 runs (78 atoms, 18 k-points): 26 s (bands at 62 k-points) and 28 s (bands at 52 k-points) on 16 vCPUs.", "Together these used 73 vCPU-minutes."]}}